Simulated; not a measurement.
{"formula": "KPd2F5", "space_group": "Pnma", "property": "altermagnetism and spin splitting", "method": {"name": "r²SCAN", "program": "dft", "known_error": "Its classing of a given order agreed with a second analysis for all 137 antiferromagnets in our tests, and r²SCAN overstated the largest splitting by 40% in the one metal that we set against photoemission (Yang et al., arXiv:2405.12575)."}, "notes": ["The remaining notes are on the crystal's structure and ground state.", "r²SCAN can choose the wrong magnetic order, or give one to a crystal that really has none."], "caution": "The crystal's structure or ground state is in some doubt; see the notes after the results.", "structure": {"cell": {"a": 6.122, "b": 7.465, "c": 10.635}, "sites": [["K", "4c", 0.0146, 0.25, 0.3684], ["Pd", "4a", 0, 0, 0], ["Pd", "4c", 0.194, 0.25, 0.7145], ["F", "4c", 0.0464, 0.25, 0.099], ["F", "8d", 0.1838, 0.0674, 0.5808], ["F", "8d", 0.2101, 0.0562, 0.8405]], "relaxed_in": "r²SCAN", "starting_structure": "a calculated one from the Materials Project"}, "values": {"is_altermagnet": true, "largest_spin_moment_within_a_sphere_μB": 1.37, "wave_type": "d", "mean_splitting_in_the_top_1_eV_of_filled_states_eV": 0.016, "mean_splitting_in_the_bottom_1_eV_of_empty_states_eV": 0.031, "largest_splitting_in_those_filled_states_eV": 0.175, "is_clearly_below_other_sorts_of_order": true, "best_other_order_less_best_altermagnet_meV_per_magnetic_atom": 1.6}, "ground_state": {"method": "r²SCAN", "program": "dft", "energy_above_hull_meV_per_atom": 8, "magnetic_order": "antiferromagnetic"}, "notes_on_the_results": {"notes": ["In the calculated order, spins are opposed in all of the Pd1–Pd1 pairs at 3.73 Å. An element's sites are numbered as they come in the structure. The real crystal's pattern can be another.", "It is an altermagnet, of d-wave type. No translation or inversion takes one spin's atoms to the other's, but a twofold screw rotation does. So the two spins' bands are split, with a sign that changes across two surfaces through Γ. Of the orders that were searched, the best that isn't an altermagnet lies 1.6 meV per magnetic atom higher. That compares the best order of each sort on the structure and k-points of the search's rougher runs, and so leaves out what each gains by relaxing. An order that alternates from cell to cell is no altermagnet. For each of the 7 distinct ways to double the cell, the one that is most like this order was also run, with no atom moved from this order's own relaxed structure. The lowest of those, which alternates across the (100) planes, lies 1.8 meV per magnetic atom higher. The energy that is given for the best other order counts the lowest of the doubled cells too.", "The splittings leave out spin–orbit coupling, and are between each band and the same band of the other spin at its k-point. A mean splitting is over a mesh of 251 k-points that is skewed to keep off the planes where symmetry allows no splitting. The largest splitting found in the top 1 eV of the filled states is 0.17 eV, between −0.99 and −0.82 eV from the valence top, at a point near k = (0, 0.25, 0.33). Bands are paired in order of energy, which understates a splitting where they cross. Here k is in the reciprocal axes of the conventional cell.", "The remaining notes are on the crystal's structure and ground state.", "Without a U, the gap in r²SCAN of a compound with moments on an open d shell can be several times too narrow."]}, "run_times": {"this_property": ["r²SCAN single point with band energies (32 atoms, 90 k-points, bands at 125 k-points, spin-polarised): 71 s on 16 vCPUs (AMD EPYC).", "r²SCAN single point, 8 runs (spin-polarised): from 29 s (32 atoms, 64 k-points) to 85 s (64 atoms, 32 k-points) on 16 vCPUs (AMD EPYC), summing to 9.3 min.", "Together these used 2.8 vCPU-hours."]}}